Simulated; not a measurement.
{"film": "amorphous Ga–Zn oxide (Ga:Zn = 2:1)", "defect": "none", "method": "Plane-wave PAW DFT in VASP 6.6.1, with the potentials In_d, Ga_d_GW, Zn, O and H, at 450 eV, in a periodic amorphous cell of about 72 metal atoms, made self-consistent at the one k-point (¼, ¼, ¼). Each run begins with a rough one in PBEsol, which in a charged cell gives a BRMIX warning, as it starts from neutral atoms. Every run is a single point at a structure that r²SCAN relaxed in our DFT code, in a cell that a learned potential had quenched. r²SCAN and LAK are meta-GGAs, and HSE06 is a screened hybrid. A quadrupole coupling, as NMR sees it, is C_Q = eQV_zz/h, where V_zz is the largest principal value in size of the electric field gradient at the nucleus, with the atoms at rest and no spin. η is that tensor's asymmetry, from 0 to 1, and near 1 the sign of C_Q means little. Q is 2.85783 for ²H, −25.58 for ¹⁷O, 772 for ¹¹⁵In, 107 for ⁷¹Ga and 122 for ⁶⁷Zn, in mb (Pyykkö, Mol. Phys. 116, 1328, 2018), the last good to 8%. The cores are frozen, so their polarisation is left out. Semicore r²SCAN frees the s and p shells under the metals' d shells, with their _sv_GW potentials at 520 eV. In, Ga and Zn count as bonded to O within 2.65, 2.35 and 2.5 Å, and to H within 2.45, 2.2 and 2.25, and H to O within 1.3.", "film's_making": "The film is modelled by 8 cubic, periodic and stoichiometric cells of 168 atoms, with no surface and no hydrogen of their own. A learned potential cooled each from a melt, at 10 K/ps from 1,900 to 700 K, at no pressure. r²SCAN relaxed the cells to zero pressure, though a cube keeps a shear stress of about 1 GPa, and aged them: it put a vacancy (neutral, and +2) or a proton at each O, or a hydride beside each metal atom, relaxed, undid that and relaxed again, and kept any form that was over 0.04 eV lower with no O–O or metal–metal bond. A wider search can still find lower ones. A sputtered or ALD film isn't made so, and its structure may differ.", "known_errors": "Against PySCF's r²SCAN with all electrons in 11 small molecules, the gradients at In, Ga and Zn were on average 10 to 12% too small with the usual potentials, and 2 to 4% with semicore ones, which free the next s and p shells. With either they were about 4% too small at O, and 3% too large at H. In four cells of amorphous InGaZnO₄, semicore potentials raised In's by 10%, Ga's by 9% and Zn's by 4%. No value here is corrected for that. In five defects' cells with the usual potentials, a cutoff of 600 eV or four k-points moved an element's in r²SCAN by under 1% on average. No larger cell was tried, and no second code has repeated a film.", "lab_check": "Against seven measured couplings of Zn, Ga and O in crystalline oxides and hydroxides, r²SCAN's median miss was 20%, which misses our bar of 15%, LAK's 20% and HSE06's 18%. r²SCAN's were 20 to 26% too small at three Ga, 43% at the one Zn, and up to 17% too large at three O. With semicore potentials, which we tried afterwards, its median miss was 18%. We found none at In or H, or in a film.", "summary_of": "Quadrupole couplings", "density_g/cm³": 5.08, "cells": 8, "the mean size of ¹⁷O's C_Q over a cell's atoms, in MHz": {"values": 8, "mean": {"r²SCAN": 4.76, "LAK": 4.46, "HSE06": 4.92, "semicore r²SCAN": 4.77}, "standard_deviation": {"r²SCAN": 0.09, "LAK": 0.07, "HSE06": 0.09, "semicore r²SCAN": 0.09}, "least": {"r²SCAN": 4.62, "LAK": 4.33, "HSE06": 4.78, "semicore r²SCAN": 4.63}, "most": {"r²SCAN": 4.89, "LAK": 4.57, "HSE06": 5.05, "semicore r²SCAN": 4.9}}, "the mean size of ⁶⁷Zn's C_Q over a cell's atoms, in MHz": {"values": 8, "mean": {"r²SCAN": 23.6, "LAK": 24.0, "HSE06": 24.1, "semicore r²SCAN": 24.5}, "standard_deviation": {"r²SCAN": 2.0, "LAK": 2.1, "HSE06": 2.0, "semicore r²SCAN": 2.1}, "least": {"r²SCAN": 19.7, "LAK": 20.0, "HSE06": 20.1, "semicore r²SCAN": 20.4}, "most": {"r²SCAN": 25.5, "LAK": 25.9, "HSE06": 26.0, "semicore r²SCAN": 26.5}}, "the mean size of ⁷¹Ga's C_Q over a cell's atoms, in MHz": {"values": 8, "mean": {"r²SCAN": 16.0, "LAK": 16.0, "HSE06": 16.6, "semicore r²SCAN": 17.4}, "standard_deviation": {"r²SCAN": 0.8, "LAK": 0.8, "HSE06": 0.8, "semicore r²SCAN": 0.9}, "least": {"r²SCAN": 15.0, "LAK": 15.0, "HSE06": 15.6, "semicore r²SCAN": 16.4}, "most": {"r²SCAN": 16.8, "LAK": 16.8, "HSE06": 17.4, "semicore r²SCAN": 18.3}}}